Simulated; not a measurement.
{"formula": "KAuSe5", "space_group": "Ibam", "property": "Mössbauer parameters", "of": {"nucleus": "197Au"}, "method": {"name": "r²SCAN+rVV10", "program": "dft", "known_error": "Those of linear gold(I) were 11 to 38% too small, and those of square-planar gold(III) up to 1.9 mm/s off, most of all where the measured one is near zero."}, "notes": ["Spin–orbit coupling is left out, which can move the gradients at and beside Au. In our tests it moved some heavy elements' by next to nothing, and Bi's in Bi₂Se₃ by over half.", "The line was fitted to shifts from −1.47 to +2.45 mm/s, so one outside that range may be further off.", "The remaining notes are on the crystal's structure and ground state.", "The gap in r²SCAN+rVV10 is typically 20 to 30% too narrow, by our tests."], "structure": {"cell": {"a": 8.509, "b": 11.302, "c": 16.48}, "sites": [["K", "4a", 0, 0, 0.25], ["K", "4d", 0.5, 0, 0], ["Au", "8g", 0, 0.3701, 0.25], ["Se", "8j", 0.0606, 0.1502, 0], ["Se", "16k", 0.2114, 0.3715, 0.1507], ["Se", "16k", 0.2262, 0.1693, 0.1138]], "relaxed_in": "r²SCAN+rVV10", "starting_structure": "a measured one from the Crystallography Open Database"}, "values": {"sites": {"Au": {"isomer_shift_mm_per_s": null, "quadrupole_splitting_mm_per_s": -4.54, "Vzz_1e21_V_per_m2": -42.7, "asymmetry": 0.07, "Vzz_axis": "towards a neighbouring Se"}}}, "ground_state": {"method": "r²SCAN+rVV10", "program": "dft", "energy_above_hull_meV_per_atom": 17, "magnetic_order": "none"}, "notes_on_the_results": {"notes": ["The parameters are for atoms at rest. Velocities are for the γ ray of 77.3 keV. The splitting has the sign of eQVzz, for the ground level's tabulated quadrupole moment Q of +547 mb (Stone, IAEA, INDC(NDS)-0833, 2021).", "At Au the isomer shift comes out as +2.53 mm/s.", "By Löwdin's projections in the DFT code, Au's d orbitals hold 9.68 electrons, and dxy + dx²−y² − (dxz + dyz)/2 − dz² is +0.22, with z along the axis of Vzz. These counts move charge from anions to cations, so they compare only between sites with like neighbours, and to about 0.03 electron. A positive imbalance makes Vzz more positive, but uneven p orbitals, which aren't counted, often outweigh it.", "The isomer shift is against a source in Pt, from the density at the nucleus by a straight line that is fitted to the measured shifts of 12 sites. It misses those by nearly a fifth of their range, so the shift isn't given as a value."]}, "run_times": {"this_property": ["r²SCAN+rVV10 single point with electric field gradients (28 atoms, 72 k-points): 75 s on 4 vCPUs (Intel Xeon).", "r²SCAN+rVV10 single point (28 atoms, 72 k-points): 34 s on 16 vCPUs (AMD EPYC).", "Together these used 14 vCPU-minutes."]}}